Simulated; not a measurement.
{"formula": "NaHSO4·H2O", "space_group": "Cc", "property": "band gap", "method": {"name": "HSE06, without phonons or spin–orbit coupling, but for the values that name the coupling", "program": "dft"}, "structure": {"cell": {"a": 7.78, "b": 7.724, "c": 7.972, "beta": 117.27}, "sites": [["Na", "4a", 0, 0.0269, 0], ["H", "4a", 0.0531, 0.2599, 0.2955], ["H", "4a", 0.342, 0.3016, 0.7125], ["H", "4a", 0.3827, 0.0402, 0.4963], ["S", "4a", 0.0174, 0.3818, 0.7487], ["O", "4a", 0.0895, 0.2417, 0.6767], ["O", "4a", 0.1592, 0.4815, 0.3383], ["O", "4a", 0.3399, 0.0321, 0.0749], ["O", "4a", 0.4291, 0.1797, 0.3651], ["O", "4a", 0.4729, 0.3433, 0.7513]], "relaxed_in": "r²SCAN", "starting_structure": "a measured one from the Crystallography Open Database"}, "values": {"band_gap_eV": 7.46, "gap_type": "direct", "valence_top_at": "Γ", "conduction_bottom_at": "Γ", "least_direct_gap_eV": 7.46, "band_gap_with_spin_orbit_eV": 7.46}, "ground_state": {"method": "r²SCAN", "program": "dft", "energy_above_hull_meV_per_atom": 0, "band_gap_eV": 6.25, "magnetic_order": "none"}, "notes_on_the_results": {"notes": ["Spin–orbit coupling doesn't change the gap in r²SCAN on this structure, and so is taken not to change HSE06's."], "on_the_method": {"known_error": "In our tests on 19 crystals other than halides to which it gave over 6 eV, HSE06 missed the measured gap, mostly an edge of absorption, by 0.65 eV on average, and was usually too narrow."}}, "run_times": {"this_property": ["HSE06 single point with band energies (20 atoms, 30 k-points, bands at 5 k-points): 29 s on 16 vCPUs (AMD EPYC).", "r²SCAN+SOC single point with band energies (20 atoms, 45 k-points, with a search for the band edges over many further k-points): 32 s on 16 vCPUs (AMD EPYC).", "Together these used 16 vCPU-minutes.", "Of these, the runs added for a study of the band edges with spin–orbit coupling (methods run: r²SCAN+SOC) used 8.5 vCPU-minutes.", "A calculation may also rest on runs that weren't added for it."]}}